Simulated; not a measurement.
{"material": "amorphous SiO₂/largely crystalline HfO₂ with an oxide layer of 50% Ca and 50% Dy", "family": "dipole layers between amorphous silica and largely crystalline hafnia", "design": {"dopant": "Ca", "codopant": "Dy", "share": 50}, "added_cations_1e14_per_cm2": {"Ca": 3.63, "Dy": 3.63}, "method": "Learned potentials made this structure. NEP89 quenched the two films, and PET-MAD relaxed them, and then, with every mass set to 25 u, melted the middle of the stack at 5000 K, held it at 3200 K for 4.5 ps, cooled it to 1400 K in 9 ps and then to 100 K, and relaxed it. r²SCAN in our DFT code at 500 eV (PAW, Γ point, dipole correction) then relaxed it for up to 12 steps, towards 0.12 eV/Å. Atoms tagged 0 stayed where the potentials put them, and those tagged 2 moved as one body. The undoped stacks' and crystalline oxides' values were calculated beforehand in our DFT code, with the same PAW files. A threshold shift is the vacuum step of a blank, which is the same stack with a layer of HfO₂, less this stack's. The learned potential is poor for open 4f shells, so it melted Y in place of Dy, and only the DFT relaxation tells the two apart. There Dy is trivalent, with its 4f electrons held in the core, so their levels are left out of the gap.", "check_against_measurements": "This method missed its check: for six elements, differences between mean shifts were 0.32 V off, where 0.25 was allowed and predicting no change gives 0.44. That supports a large change's direction, and not its size. The other quantities are unchecked. No measured shift was compared for Ca. Measured with Dy alone, in other stacks: about −0.25 V from a 1 nm cap, of which an unknown share reached the interface (Van Elshocht et al., Journal of Vacuum Science and Technology B 27, 209, 2009).", "limits": "There is no silicon channel, gate metal or fixed charge, and the layer was put at the interface by hand. The potentials have no explicit long-range electrostatics. PET-MAD's energies favour large dipoles more than r²SCAN's do, so it probably exaggerates differences between layers. The slab's free faces can set its gap. The melt's height is fixed by an assumed volume for each oxide, which the added thickness mostly repeats.", "note": "This is one small glass. Its step scatters from glass to glass by 0.6 to 1.2 V, depending on the layer, so only the mean of many is a prediction. A state's shares are as our DFT code divides it among the atoms, and another division would give other shares.", "caution": "Some of these results are doubtful; see the notes after them.", "zero_of_the_shifts": "The blank only adds HfO₂ to HfO₂, which should shift nothing, yet its vacuum step lies 0.26 ± 0.05 V from that of the stack with no layer, for an unknown cause. So the zero of these shifts is unsure by about that much, and those from the blank were mostly more negative than the measured ones.", "threshold_shift_of_all_cells_V": {"mean": -0.68, "standard_error": 0.082, "cells": 128, "mean_from_the_stack_with_no_layer": -0.415}, "r2SCAN": {"vacuum_step_hafnia_less_silica_eV": -1.46, "slab_gap_eV": 4.316, "highest_filled_state_shares": {"O": 0.95, "Si": 0.03, "Hf": 0.01, "Dy": 0.0, "Ca": 0.01}, "lowest_empty_state_shares": {"O": 0.44, "Si": 0.0, "Hf": 0.56, "Dy": 0.0, "Ca": 0.0}, "threshold_shift_V": -0.317, "largest_force_left_eV_per_angstrom": 0.094, "dopants": {"Ca": {"effective_coordination_number": 5.06, "oxygen_bond_angstrom": 2.399, "share_of_its_oxygens_on_Si": 0.42, "share_of_its_oxygens_on_Hf": 0.68}, "Dy": {"effective_coordination_number": 4.76, "oxygen_bond_angstrom": 2.25, "share_of_its_oxygens_on_Si": 0.72, "share_of_its_oxygens_on_Hf": 0.44}}, "Si_O_Si_bridges": 39, "oxygens_on_one_Si": 18, "O_O_bonds": 0}, "structure_from_the_learned_potentials": {"cell_angstrom": [10.5, 10.5, 29.0], "elements": "O O Si O Si Si Si O O O O Si O O O O O O O Si O Si O Si O Si Si O O Si O Si O O O O O Si O O Si O Si Si O O Si O O O O Si Si O O O Si O Si O O O O O O O O Si O Si Si O O O O O Hf O O Hf Hf Hf O O Hf O O O O O Hf O O Hf Hf Hf Hf O O O O O Hf O Hf O O O Hf O O O O O O O Hf Hf Hf Hf Hf O Hf Hf O O O O O O Hf O O Hf O O O Hf O O Hf O O O Dy O Dy Ca O O Ca O Ca O Ca Dy O O O Dy O O", "tags": "101011100100100101101010100100100100001110111010000001001110011101100010112121111111211222211212121111211221211222221111112121111111211112211111111111111111111111", "positions_angstrom": [[3.657, 1.295, 9.822], [4.858, 1.587, 7.492], [4.93, 6.801, 9.377], [4.294, 5.002, 6.57], [6.869, 5.914, 14.26], [0.641, 3.107, 11.163], [2.492, 0.803, 14.429], [9.667, 4.363, 5.974], [8.791, 8.791, 8.118], [1.027, 1.558, 10.904], [9.619, 6.216, 7.638], [8.195, 3.984, 6.595], [4.127, 5.599, 10.252], [8.882, 0.385, 5.023], [7.023, 5.058, 6.239], [10.446, 3.39, 12.596], [2.601, 3.229, 5.758], [1.512, 2.256, 17.664], [7.478, 2.376, 10.156], [2.325, 1.642, 5.859], [1.189, 1.61, 15.037], [7.65, 1.052, 5.869], [0.098, 0.085, 12.918], [9.894, 7.629, 8.374], [3.866, 1.505, 14.996], [5.708, 5.776, 6.827], [1.197, 8.036, 6.098], [1.444, 9.368, 11.065], [0.794, 8.129, 7.696], [0.125, 5.529, 6.544], [5.769, 7.592, 10.472], [8.999, 10.402, 8.123], [2.305, 1.253, 7.462], [10.363, 7.723, 12.524], [0.942, 1.291, 5.117], [7.701, 0.554, 7.421], [5.988, 5.991, 8.414], [3.509, 1.893, 8.369], [7.155, 1.928, 15.209], [3.487, 5.36, 12.72], [2.798, 5.439, 11.238], [0.524, 9.231, 5.246], [3.988, 6.539, 13.763], [1.277, 0.288, 11.857], [7.257, 4.419, 13.755], [8.339, 3.732, 8.192], [9.223, 6.452, 15.973], [3.242, 3.494, 8.379], [4.696, 9.592, 6.935], [5.389, 7.23, 6.165], [7.774, 2.646, 5.816], [4.857, 0.524, 6.234], [4.173, 8.086, 6.843], [8.053, 4.839, 10.725], [3.883, 7.493, 8.336], [3.593, 0.827, 5.25], [8.498, 3.613, 9.773], [10.093, 3.431, 9.978], [0.728, 7.9, 11.164], [1.544, 5.079, 7.204], [6.196, 0.616, 5.336], [8.368, 1.232, 12.258], [1.943, 4.102, 10.996], [10.192, 7.533, 9.962], [0.556, 6.672, 5.478], [9.036, 0.343, 9.695], [1.892, 6.759, 11.11], [10.387, 0.167, 5.603], [2.803, 8.039, 5.982], [2.924, 4.26, 6.974], [7.907, 0.904, 10.765], [10.269, 0.291, 7.213], [4.997, 2.725, 20.724], [8.482, 0.965, 21.254], [6.102, 4.463, 22.153], [9.544, 0.118, 15.273], [1.827, 6.209, 23.13], [5.074, 6.186, 20.614], [1.703, 9.844, 17.379], [2.706, 8.372, 16.209], [0.314, 0.727, 16.739], [5.307, 9.596, 18.478], [7.874, 4.284, 17.548], [8.508, 8.093, 21.07], [9.512, 0.96, 22.908], [8.473, 4.443, 21.138], [9.787, 2.919, 19.482], [6.1, 0.962, 22.16], [8.298, 2.71, 23.255], [3.156, 7.961, 23.092], [6.99, 6.215, 21.535], [9.069, 1.655, 17.334], [6.691, 8.132, 18.03], [1.827, 9.706, 23.134], [4.112, 7.914, 21.286], [6.99, 2.712, 21.535], [1.674, 9.656, 19.413], [8.296, 6.205, 23.25], [9.881, 7.838, 15.443], [2.992, 4.434, 19.397], [5.278, 10.195, 13.105], [3.446, 8.163, 19.312], [9.514, 4.461, 22.895], [0.703, 7.924, 19.632], [9.028, 0.983, 19.304], [3.152, 0.958, 23.081], [0.075, 2.703, 22.192], [7.68, 9.118, 13.63], [6.99, 9.712, 21.538], [7.619, 6.226, 19.586], [2.634, 6.291, 21.262], [8.296, 9.706, 23.261], [0.074, 6.208, 22.194], [0.074, 9.706, 22.203], [6.1, 7.962, 22.162], [0.787, 4.456, 23.968], [4.048, 4.462, 21.192], [4.086, 0.971, 21.21], [9.601, 9.096, 13.961], [9.005, 4.76, 19.086], [1.282, 2.987, 19.469], [4.688, 7.683, 12.933], [9.512, 7.961, 22.904], [8.533, 8.193, 18.921], [3.154, 4.462, 23.08], [4.51, 8.99, 16.673], [7.295, 2.312, 19.412], [2.169, 6.818, 17.311], [5.407, 3.496, 16.764], [9.695, 5.245, 15.061], [6.252, 8.73, 12.22], [5.12, 9.662, 20.641], [0.787, 0.961, 23.977], [7.091, 2.435, 17.287], [2.874, 6.995, 14.756], [3.58, 0.53, 19.2], [9.66, 9.758, 18.262], [1.826, 2.708, 23.128], [0.786, 7.955, 23.975], [7.403, 9.95, 19.536], [1.967, 6.398, 19.17], [2.237, 9.756, 14.796], [2.629, 9.707, 21.294], [2.504, 2.608, 21.201], [5.46, 3.128, 14.554], [5.865, 0.704, 17.442], [6.134, 4.928, 11.6], [6.089, 10.264, 15.201], [7.508, 6.526, 15.616], [5.236, 5.721, 14.581], [3.77, 1.978, 17.391], [9.223, 6.582, 17.623], [6.25, 5.895, 17.603], [7.122, 6.696, 12.858], [9.495, 5.462, 12.822], [4.745, 1.159, 11.598], [6.624, 10.391, 10.846], [0.504, 4.996, 19.182], [2.606, 0.801, 12.738], [9.315, 1.956, 13.964], [0.623, 0.852, 19.757], [5.264, 3.099, 12.324]]}, "structure_after_r2SCAN": {"cell_angstrom": [10.5, 10.5, 29.0], "elements": "O O Si O Si Si Si O O O O Si O O O O O O O Si O Si O Si O Si Si O O Si O Si O O O O O Si O O Si O Si Si O O Si O O O O Si Si O O O Si O Si O O O O O O O O Si O Si Si O O O O O Hf O O Hf Hf Hf O O Hf O O O O O Hf O O Hf Hf Hf Hf O O O O O Hf O Hf O O O Hf O O O O O O O Hf Hf Hf Hf Hf O Hf Hf O O O O O O Hf O O Hf O O O Hf O O Hf O O O Dy O Dy Ca O O Ca O Ca O Ca Dy O O O Dy O O", "tags": "101011100100100101101010100100100100001110111010000001001110011101100010112121111111211222211212121111211221211222221111112121111111211112211111111111111111111111", "positions_angstrom": [[3.661, 1.293, 9.819], [4.858, 1.587, 7.492], [4.935, 6.798, 9.368], [4.294, 5.002, 6.57], [6.894, 5.82, 14.234], [0.651, 3.049, 11.13], [2.553, 0.727, 14.399], [9.667, 4.363, 5.974], [8.791, 8.791, 8.118], [1.045, 1.503, 10.875], [9.619, 6.216, 7.638], [8.195, 3.984, 6.595], [4.146, 5.594, 10.253], [8.882, 0.385, 5.023], [7.023, 5.058, 6.239], [10.496, 3.329, 12.579], [2.601, 3.229, 5.758], [1.6, 2.095, 17.628], [7.45, 2.347, 10.13], [2.325, 1.642, 5.859], [1.24, 1.513, 15.002], [7.65, 1.052, 5.869], [0.096, 0.028, 12.876], [9.894, 7.629, 8.374], [3.939, 1.416, 14.964], [5.708, 5.776, 6.827], [1.197, 8.036, 6.098], [1.474, 9.314, 11.052], [0.794, 8.129, 7.696], [0.125, 5.529, 6.544], [5.801, 7.611, 10.416], [8.999, 10.402, 8.123], [2.305, 1.253, 7.462], [10.38, 7.667, 12.505], [0.942, 1.291, 5.117], [7.701, 0.554, 7.421], [5.988, 5.991, 8.414], [3.509, 1.893, 8.369], [7.213, 1.837, 15.173], [3.448, 5.221, 12.685], [2.794, 5.376, 11.196], [0.524, 9.231, 5.246], [3.994, 6.408, 13.689], [1.29, 0.238, 11.834], [7.288, 4.333, 13.716], [8.339, 3.732, 8.192], [9.243, 6.311, 15.928], [3.242, 3.494, 8.379], [4.696, 9.592, 6.935], [5.389, 7.23, 6.165], [7.774, 2.646, 5.816], [4.857, 0.524, 6.234], [4.173, 8.086, 6.843], [8.042, 4.798, 10.73], [3.883, 7.493, 8.336], [3.593, 0.827, 5.25], [8.482, 3.58, 9.769], [10.07, 3.364, 9.975], [0.746, 7.852, 11.151], [1.544, 5.079, 7.204], [6.196, 0.616, 5.336], [8.384, 1.246, 12.241], [1.939, 4.051, 10.905], [10.192, 7.517, 9.958], [0.556, 6.672, 5.478], [9.044, 0.337, 9.694], [1.895, 6.701, 11.09], [10.387, 0.167, 5.603], [2.803, 8.039, 5.982], [2.924, 4.26, 6.974], [7.913, 0.893, 10.759], [10.269, 0.291, 7.213], [5.083, 2.527, 20.664], [8.563, 0.764, 21.197], [6.186, 4.265, 22.095], [9.614, 0.015, 15.239], [1.912, 6.011, 23.072], [5.168, 5.986, 20.539], [1.744, 9.655, 17.334], [2.771, 8.246, 16.153], [0.396, 0.575, 16.699], [5.382, 9.425, 18.428], [7.977, 4.116, 17.51], [8.591, 7.912, 21.007], [9.597, 0.762, 22.85], [8.558, 4.252, 21.085], [9.876, 2.739, 19.429], [6.185, 0.764, 22.103], [8.383, 2.512, 23.197], [3.241, 7.763, 23.034], [7.074, 6.017, 21.477], [9.142, 1.49, 17.294], [6.722, 7.928, 18.003], [1.912, 9.508, 23.076], [4.203, 7.719, 21.232], [7.075, 2.514, 21.478], [1.785, 9.475, 19.371], [8.381, 6.007, 23.192], [9.846, 7.706, 15.361], [3.105, 4.226, 19.321], [5.223, 10.056, 13.06], [3.558, 7.986, 19.26], [9.598, 4.263, 22.837], [0.838, 7.737, 19.581], [9.11, 0.796, 19.25], [3.237, 0.761, 23.023], [0.16, 2.505, 22.134], [7.687, 9.087, 13.586], [7.075, 9.515, 21.48], [7.711, 6.035, 19.539], [2.732, 6.085, 21.203], [8.38, 9.509, 23.203], [0.159, 6.01, 22.136], [0.159, 9.508, 22.145], [6.184, 7.764, 22.104], [0.872, 4.258, 23.91], [4.137, 4.266, 21.138], [4.176, 0.774, 21.168], [9.6, 9.022, 13.924], [9.112, 4.58, 19.044], [1.365, 2.809, 19.426], [4.72, 7.491, 12.805], [9.597, 7.763, 22.846], [8.573, 8.013, 18.859], [3.239, 4.264, 23.022], [4.567, 8.853, 16.615], [7.376, 2.143, 19.372], [2.308, 6.65, 17.247], [5.507, 3.399, 16.768], [9.724, 5.099, 15.028], [6.26, 8.656, 12.182], [5.204, 9.473, 20.596], [0.871, 0.763, 23.919], [7.181, 2.282, 17.246], [2.884, 6.916, 14.66], [3.647, 0.344, 19.15], [9.702, 9.573, 18.206], [1.91, 2.51, 23.07], [0.87, 7.757, 23.917], [7.459, 9.771, 19.476], [2.077, 6.211, 19.096], [2.318, 9.676, 14.766], [2.729, 9.511, 21.246], [2.591, 2.42, 21.148], [5.528, 3.063, 14.54], [5.925, 0.564, 17.403], [6.121, 4.877, 11.607], [6.057, 10.196, 15.142], [7.523, 6.37, 15.618], [5.25, 5.6, 14.51], [3.867, 1.903, 17.406], [9.307, 6.438, 17.571], [6.283, 5.667, 17.625], [7.172, 6.629, 12.856], [9.518, 5.389, 12.795], [4.774, 1.102, 11.577], [6.644, 10.369, 10.86], [0.61, 4.82, 19.139], [2.625, 0.747, 12.712], [9.378, 1.894, 13.958], [0.695, 0.654, 19.686], [5.293, 3.026, 12.327]]}, "notes_on_the_results": {"known_limit": "Where our DFT code holds a lanthanide's 4f shell in the core, it uses pslibrary's PAW files with an added f projector. That projector was set by agreement with VASP, so a repeat in VASP isn't wholly independent. "}, "run_times": ["melt and quench of 2 cells with the learned potential PET-MAD, 64 runs (162 atoms): 2,986 to 5,353 s each on 4 vCPUs (AMD EPYC, Intel Xeon).", "r²SCAN relaxation in our DFT code, 128 runs (162 atoms): 137 to 1,012 s each on 16 vCPUs (AMD EPYC, Intel Xeon).", "HSE06 single point in our DFT code, 4 runs (162 atoms): 480 to 729 s each on 16 vCPUs (AMD EPYC)."]}